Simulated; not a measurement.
{"formula": "CrUOSe2", "space_group": "C2/m", "property": "orbital make-up of the electronic states", "method": {"name": "r²SCAN, with Löwdin's projections of the states", "program": "our DFT code", "known_error": "In our tests on 61 crystals, our DFT code and VASP agreed within 0.05 eV on a centre and 1 point on a share nine times in ten, but another choice of orbitals often changes a share by 10 to 60% of itself, and typically moves a centre by 0.1 eV, or by 0.3 for an early metal's d and 0.7 for a metal's p."}, "notes": ["Our DFT code projects the states on free atoms' orbitals, made orthogonal by Löwdin's method, and our own script averages over energy, so counts and shares are approximate.", "A shell's centre is the mean energy of the middle 80% of its filled states, over all its element's atoms, and its marks are the means around their 10% and 90% points. Its count includes its share of the bonds, so a formally empty shell has one too.", "What a shell has below the lowest energy that is counted, as in the 2s bands of N, O and F, is left out, so its count can be short.", "Energies are from the Fermi level, and states are counted down to −12 eV. A shell may have gaps between its marks, so its centre is a mean and needn't be a level. Weight in a distant band can pull a mark far out, and the centre too.", "In reality the 5f states of U are much changed by spin–orbit coupling and by correlation, which are left out, so their figures are only a rough guide.", "Densities of states are of both spins, and are converged to about 5%, except beside narrow peaks and in dips. Those at the Fermi level are averaged over about 0.1 eV, so beside a steep edge they take in its tail.", "The rest of the states lies in shells that aren't named, such as most elements' outer s, or in no orbital, as between the atoms. Most metals' empty p shells aren't projected on, so their neighbours' counts and shares take in part of that weight.", "The d shell of U is wide enough to take in part of the neighbours' states, so its weight in the filled states and at the Fermi level can be too high.", "These states are calculated without spin–orbit coupling, which would split Se 4p.", "The remaining notes are on the crystal's structure and ground state.", "A partly filled 5f shell has several states in r²SCAN, and a calculation can end in one that is up to 0.1 eV per atom above the lowest, with another gap and another ranking of the magnetic orders.", "The ground state's moments on uranium are the spins alone, without the orbital moments that spin–orbit coupling brings. The real moments on uranium, and their order, may be quite different, or they may vanish.", "r²SCAN puts the filled 5f levels of uranium too high and the empty ones too low, which can close a gap, and then makes its magnetic order unreliable.", "Without a U, r²SCAN can turn an insulating sulfide or selenide with moments into a metal, as r²SCAN did GaV₄S₈ in our tests, though most such metals had no gap in HSE06 either.", "r²SCAN can give a metal moments that are too large, or that the real one lacks, and can choose the wrong order.", "r²SCAN puts the magnetic metals Cr, Fe and Co too low in energy beside many of their compounds, so this crystal's energy above the hull may be too high."], "values": {"filled_shells": {"Cr 3d": {"electrons_per_atom": 4.6, "centre_eV": -2.79, "lower_mark_eV": -5.2, "upper_mark_eV": -1.3}, "U 6d": {"electrons_per_atom": 1.5, "centre_eV": -4.79, "lower_mark_eV": -6.6, "upper_mark_eV": -1.9}, "U 5f": {"electrons_per_atom": 3.1, "centre_eV": -0.58, "lower_mark_eV": -3.6, "upper_mark_eV": -0.1}, "O 2p": {"electrons_per_atom": 4.7, "centre_eV": -5.56, "lower_mark_eV": -6.7, "upper_mark_eV": -3.6}, "Se 4p": {"electrons_per_atom": 4.5, "centre_eV": -3.8, "lower_mark_eV": -5.8, "upper_mark_eV": -1.9}}, "states_at_the_fermi_level_per_eV_per_atom": 0.63, "mean_states_per_eV_per_atom_in_ranges_from_the_fermi_level": {"−1.5 to 0 eV": 0.47, "−0.3 to 0 eV": 0.88, "0 to 0.3 eV": 0.32, "0 to 1.5 eV": 0.59}, "shares_at_the_fermi_level_percent": {"U 5f": 76, "Cr 3d": 10, "Se 4p": 6, "U 6d": 4, "O 2p": 2, "the rest": 2}, "states_at_the_fermi_level_per_eV_per_atom_of_its_element": {"Cr 3d": 0.32, "U 6d": 0.12, "U 5f": 2.37, "O 2p": 0.061, "Se 4p": 0.097}}, "structure": {"cell": {"a": 11.521, "b": 3.829, "c": 8.345, "beta": 91.51}, "sites": [["Cr", "2a", 0, 0, 0], ["Cr", "2d", 0, 0.5, 0.5], ["U", "4i", 0.2296, 0, 0.3019], ["O", "4i", 0.331, 0, 0.5589], ["Se", "4i", 0.0515, 0, 0.7035], ["Se", "4i", 0.3565, 0, 0.9624]], "relaxed_in": "r²SCAN", "starting_structure": "a guess, made by putting other elements into another crystal's structure, and relaxing or resizing it with learned potentials"}, "ground_state": {"method": "r²SCAN", "program": "our DFT code", "energy_above_hull_meV_per_atom": 21, "magnetic_order": "ferromagnetic"}, "notes_on_the_results": {"notes": ["Within 1.5 eV of the Fermi level the density of states, per eV and atom and averaged over about 0.1 eV, is highest (1.67) at the upper end of that range. Within 1.5 eV of the Fermi level it is lowest (0.038) at −0.75 eV."]}, "run_times": {"this_property": ["Our DFT code, r²SCAN single point with density of states (10 atoms, 500 k-points, 2,592-point k-mesh for the density of states, spin-polarised): 3.7 min on 16 vCPUs (Intel Xeon)."]}}